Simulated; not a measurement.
{"property": "capture of carriers at a defect's level", "host": "β-Si₃N₄", "formula": "Si3N4", "space_group": "P6_3/m", "defect": "Ge on a site of N", "symbol": "Ge_N", "level": "(0/-1)", "lies_on": "site 2 of N's 2 kinds (3 Si at a mean 1.74 Å in the crystal)", "method": "Every value is calculated by DFT, and not measured, in our plane-wave PAW DFT code. Each is under its method's name: the screened hybrid HSE06; DD-r²SCAN, which is r²SCAN with a share of 1/ε∞ = 0.248 of unscreened exact exchange; the middle-range hybrid HISS; or plain r²SCAN, whose gap is too narrow. The cell has 168 sites, on r²SCAN's lattice, with one mean-value k-point and smooth cutoffs centred on 480 eV (HSE06 and HISS) and 510 eV (DD-r²SCAN and r²SCAN). Each charge's start came from a search of many sites, shapes and spins in r²SCAN and HSE06. HSE06 relaxed those starts. To find two states that a downhill path joins, one charge's structure is then given the other charge and relaxed. Each method relaxed both states at those spins, and followed each along the line through the minima, with closed shells kept unpolarised. Lower electronic states were searched for at both minima's structures, and not at the other points. The points take a looser SCF tolerance than the default, which moved a test's energy by under 0.2 meV. Where the carrier leaves its orbital on the defect, the difference of the two curves is extended as a straight line. Levels have Kumagai and Oba's correction (Phys. Rev. B 89, 195205), and count from that method's own band edges. The ions beyond the cell are added, as a second vibration that a point charge displaces, to the relaxation energies, Huang–Rhys factors, light, barriers and cross-sections. Cross-sections follow Alkauskas, Yan and Van de Walle (Phys. Rev. B 90, 075202), on each method's anharmonic curves. All take HSE06's electron–phonon coupling with the bands within 26 meV of the edge, uncorrected for the cell's charge, and a point charge's Sommerfeld factor at HSE06's harmonic mean mass. That analysis is by our own code. There is no spin–orbit coupling, dispersion term, vibrational entropy or narrowing of the gap by vibrations.", "lab_check": {"result": "This kind missed most of the marks that were set before it was compared with measurements. Only its levels passed. The figures are HSE06's, mostly for Si, Ge and GaN, and no gate oxide or silicon nitride was checked.", "levels": "Passed in HSE06 and DD-r²SCAN, and missed in the other two. 55 of 57 were found, and missed by 0.13 eV on average (10% of the gap), and by up to 0.67. DD-r²SCAN's missed by 0.13, HISS's by 0.18 and r²SCAN's by 0.28. Differences within a host missed by 0.14 eV, which is 90% of their mean size, though those over 0.2 eV had the right sign in 93% of pairs. The only three in oxides (Ga₂O₃ and ZnO) were all about 0.4 eV too shallow (34 to 71% of their depth). HSE06's gaps of GaN and AlN are 8% too narrow, and the other hybrids' 5 to 16% too wide. Oxides' gaps may be further off.", "relaxation_energies": "Missed. 20 were too large by 0.17 eV on average (53% of the measured mean), as an offset and not a factor, and the other hybrids' were larger still. In GaN about 0.07 eV of that comes from how the measured ones are defined. Changes within a host were good to 28%, and those over 0.1 eV had the right sign in 96% of pairs. Ten phonon energies were 37% too low, largely as they leave out the ions beyond the cell.", "light": "Missed. All 16 energies were too low, by 0.45 eV on average (17%; DD-r²SCAN's missed by 12% and HISS's by 11%) and by up to 1.3 in ZnO, though changes over 0.2 eV within a host all had the right sign. Ten widths in GaN were within 11% on average, but their order was unreliable.", "cross_sections": "Missed badly. 30 of 44 got a value. The 16 that release under three times their relaxation energy were off by a median factor of 10, and by up to 10⁵. The other 14 were off by a median factor of about 6,000, and by up to 10¹⁰ or more, nearly all too low, as were all 7 at attractive centres.", "barriers": "Missed. The cross-sections' own had a value for only 11, which missed by 0.02 eV on average, or as much as their size. Of the 16 classical barriers on the curves, 8 were under 0.1 eV, and the rest were 0.12 to 2.3 eV. So a high barrier or a small cross-section here doesn't show that the real capture is slow."}, "known_error": "A random sample, of 69 levels of 25 defects, was repeated in HSE06 in a cell about twice as large, at one k-point. In gaps over 2 eV the levels moved by 0.3% of the gap on average, the relaxation energies by 1.5% of their mean and the barriers by 5% of theirs. In narrower gaps those were 1.3%, 7% and 27%, the last mostly in a few cases. Cross-sections typically moved under twofold, but at worst by over 10⁵ (in Ge). By the later, fuller set of those repeats, about one in nine distances between the minima, and one in seven Huang–Rhys factors, moved by 10% or more. Searching 26 crossings in all coordinates changed their barriers by about 20% of their mean, and lowered 5 by over 0.1 eV. In a small cell, VASP's HSE06 repeated 172 sums of the two relaxation energies to 0.3% of their mean in the wider gaps, and to 0.5% in the narrower. In one more it ended in another electronic state, and was 55% higher. A barrier that rests on an extended curve is rough. Searching 47 defects again, with three times the random moves, found a state that was over 0.1 eV lower at 5 of their 154 stable charges (3%), all in oxides.", "definitions": "Q is the mass-weighted distance along the straight line from the higher charge's minimum (x = 0) to the lower's (x = 1). A charge's relaxation energy is its energy at the other's structure above its own minimum. Its phonon energy is from the cell's curvature along Q about that minimum, and its Huang–Rhys factor counts the phonons in its relaxation. A barrier on the curves is the least classical energy at which the two states meet, with the carrier at its band's edge. Tunnelling or a crossing off the line can make a real activation energy far lower, and a repulsive centre's field adds to it. Marcus's is (released − λ)²/4λ, for the mean relaxation energy λ, where the two are within twofold. A capture is inverted if it releases more than the final charge's relaxation energy. Light's energies are vertical ones, between the level and that band's edge. They're given where they lie in the gap and both charges keep the carrier on the defect, and don't show that it glows. A width is at half height, for a Gaussian. It takes one vibration along the line for all those in the cell, and so is narrower than they would give wherever soft and stiff ones both take part. A cross-section is for direct capture by many phonons alone, into one final structure, and is the coefficient over √(3kT/m), with the density-of-states mass. It leaves out capture through excited or hydrogen-like states, other vibrations, Auger capture and light, so a real one can be far larger. The carrier is taken to be in its band, though many oxides trap holes by themselves. A host's atom between the sites, with an empty site beside it, has sometimes just swung aside by about 1 Å, with its bonds whole. A small v is a vacancy.", "notes_with_values_in_HSE06_unless_they_name_another_method": ["Some of these results are doubtful; see the notes after them."], "band_gap_eV": {"HSE06": 5.77, "DD-r²SCAN": 6.95, "HISS": 6.62, "r²SCAN": 4.99}, "level_above_valence_band_eV": {"HSE06": 2.44, "DD-r²SCAN": 3.14, "HISS": 3.15, "r²SCAN": 1.81}, "distance_between_the_minima_u½Å": {"HSE06": 6.66, "DD-r²SCAN": 6.55, "HISS": 6.49, "r²SCAN": 6.59}, "longest_move_of_an_atom_Å": {"HSE06": 0.73, "DD-r²SCAN": 0.72, "HISS": 0.71, "r²SCAN": 0.72}, "part_of_each_relaxation_energy_from_ions_beyond_the_cell_eV": 0.21, "states": [{"charge": 0, "net_spin_μB": 1, "structure_in_HSE06": "One Ge lies 0.44 Å from a 3-fold site of N, with 3 Si at 2.14 Å.", "relaxation_energy_eV": {"HSE06": 1.06, "DD-r²SCAN": 1.15, "HISS": 1.2, "r²SCAN": 0.94}, "phonon_energy_meV": {"HSE06": 15, "DD-r²SCAN": 15, "HISS": 16, "r²SCAN": 15}, "Huang_Rhys_factor": {"HSE06": 59.0, "DD-r²SCAN": 63.0, "HISS": 65.0, "r²SCAN": 51.0}}, {"charge": -1, "net_spin_μB": 0, "structure_in_HSE06": "One Ge lies between the sites, with 4 Si at 2.17 to 2.81 Å. A 3-fold site of N is empty, 1.16 Å from the Ge.", "relaxation_energy_eV": {"HSE06": 1.39, "DD-r²SCAN": 1.36, "HISS": 1.35, "r²SCAN": 1.36}, "phonon_energy_meV": {"HSE06": 18, "DD-r²SCAN": 18, "HISS": 18, "r²SCAN": 18}, "Huang_Rhys_factor": {"HSE06": 68.0, "DD-r²SCAN": 66.0, "HISS": 65.0, "r²SCAN": 67.0}}], "electron_capture": {"reaction": "Ge_N(0) + e⁻ → Ge_N(-1)", "centre": "neutral", "energy_released_eV": {"HSE06": 3.33, "DD-r²SCAN": 3.81, "HISS": 3.48, "r²SCAN": 3.18}, "barrier_rests_on_an_extended_curve_in": "HISS", "barrier_on_the_curves_eV": {"DD-r²SCAN": "not found, as too few points count"}, "Marcus's_barrier_eV": {"HSE06": 0.91, "DD-r²SCAN": 1.29, "HISS": 0.96, "r²SCAN": 0.89}, "emitted_light_eV": {"HSE06": 1.94, "DD-r²SCAN": 2.45, "HISS": 2.13, "r²SCAN": 1.81}, "its_width_at_0_K_eV": {"HSE06": 0.47, "DD-r²SCAN": 0.47, "HISS": 0.47, "r²SCAN": 0.47}, "absorbed_light_that_frees_the_carrier_eV": {"HSE06": 4.38, "DD-r²SCAN": 4.96, "HISS": 4.68, "r²SCAN": 4.11}, "doubts_on_the_cross_section": "With the coupling at Ge_N(-1) instead, HSE06 gives 7e-23 cm², though that coupling may be another orbital's.", "direct_multiphonon_cross_section_at_300_K_cm²": {"HSE06": 3.9e-24, "HISS": "under 1e-24", "r²SCAN": 2.6e-23}, "in_HSE06": {"coupling_eV_per_u½Å": 0.0099, "coupling_taken_at": "Ge_N(0)", "Sommerfeld_factor_at_300_K": 1.0, "coefficient_at_300_K_cm³_per_s": 5.4e-17, "cross_section_cm²": {"150 K": "under 1e-24", "450 K": 2.6e-23}, "its_activation_energy_near_300_K_eV": 0.11}}, "hole_capture": {"reaction": "Ge_N(-1) + h⁺ → Ge_N(0)", "centre": "attractive", "energy_released_eV": {"HSE06": 2.44, "DD-r²SCAN": 3.14, "HISS": 3.15, "r²SCAN": 1.81}, "barrier_rests_on_an_extended_curve_in": "HISS", "barrier_on_the_curves_eV": {"HSE06": "not found, as the level stops moving", "DD-r²SCAN": "not found, as the level stops moving", "r²SCAN": "not found, as the level stops moving"}, "Marcus's_barrier_eV": {"HSE06": 0.3, "DD-r²SCAN": 0.71, "HISS": 0.69, "r²SCAN": 0.1}, "emitted_light_eV": {"HSE06": 1.38, "DD-r²SCAN": 1.99, "HISS": 1.95, "r²SCAN": 0.88}, "its_width_at_0_K_eV": {"DD-r²SCAN": 0.43, "HISS": 0.45, "r²SCAN": 0.39}, "absorbed_light_that_frees_the_carrier_eV": {"HSE06": 3.83, "DD-r²SCAN": 4.5, "HISS": 4.5, "r²SCAN": 3.18}, "doubts_on_the_cross_section": "An attractive centre often captures much faster through its hydrogen-like states.", "direct_multiphonon_cross_section_at_300_K_cm²": {"HISS": 2.1e-22}, "in_HSE06": {"coupling_eV_per_u½Å": 0.0072, "coupling_taken_at": "Ge_N(0)", "Sommerfeld_factor_at_300_K": 21.0}}, "agreement_between_methods": {"the_level_lies": {"in the gap's lower half": "HSE06, DD-r²SCAN, HISS and r²SCAN"}, "the_electron's_capture_is": {"inverted": "HSE06, DD-r²SCAN, HISS and r²SCAN"}, "the_hole's_capture_is": {"inverted": "HSE06, DD-r²SCAN, HISS and r²SCAN"}, "range_of_λ_among_the_hybrids_as_percent_of_its_mean": 4}, "atoms_in_HSE06": {"orbital_that_takes_the_carrier": "By Löwdin's projections at x = 0.43 and one k-point, which can make like atoms differ, it has 69% on Ge1 (mostly p), and 1% on the half of the atoms that is furthest from the defect.", "bonds_and_near_distances_that_change_most_Å_from_0_to_-1": ["Si4–Ge1 3.175 → 2.806", "Si3–Ge1 2.144 → 2.215", "Si2–Ge1 2.144 → 2.214", "Si3–N4 1.720 → 1.752", "Si2–N3 1.720 → 1.752", "N2–Si2 1.741 → 1.773"], "columns": "atom | place at x = 0, in Å from the defect's middle | move to x = 1, in Å | moments at x = 0 and 1, in μB", "nearest_atoms": ["Ge1 | 0.00 0.00 0.00 | 0.72 0.05 0.00 | 0.55 0.00", "Si1 | -0.25 -2.13 0.00 | -0.01 0.24 0.00 | 0.04 0.00", "Si2 | -0.44 1.25 -1.69 | 0.04 -0.08 0.14 | 0.05 0.00", "Si3 | -0.44 1.25 1.69 | 0.04 -0.08 -0.14 | 0.05 0.00", "N1 | 0.94 2.30 1.53 | -0.06 0.10 0.01 | 0.03 0.00", "N2 | 0.94 2.30 -1.53 | -0.06 0.10 -0.01 | 0.03 0.00", "Si4 | 1.72 2.67 0.00 | -0.02 0.01 0.00 | 0.02 0.00", "N3 | -1.85 2.22 -1.53 | 0.02 -0.05 0.04 | 0.01 0.00", "N4 | -1.85 2.22 1.53 | 0.02 -0.05 -0.04 | 0.01 0.00"]}, "curves_in_HSE06": {"columns": "x | Q in u½Å | the cell's energy in eV above its own minimum, of Ge_N(0) | of Ge_N(-1). Brackets mark a point that the curve leaves out, as one charge's electrons are changing their state there or before it, and a dash one that wasn't obtained.", "points": ["-1.19 | -7.91 | 2.645 | (5.259)", "-0.92 | -6.14 | 1.437 | (3.953)", "-0.65 | -4.32 | 0.640 | 2.916", "-0.36 | -2.40 | 0.177 | 2.043", "0.00 | 0.00 | 0.000 | 1.184", "0.14 | 0.95 | 0.023 | 0.905", "0.29 | 1.90 | 0.086 | 0.658", "0.43 | 2.85 | 0.186 | 0.443", "0.57 | 3.81 | 0.319 | 0.263", "0.71 | 4.76 | 0.483 | 0.123", "0.86 | 5.71 | 0.672 | 0.032", "1.00 | 6.66 | (0.850) | 0.000", "1.30 | 8.65 | (1.121) | 0.164", "1.56 | 10.42 | (1.552) | 0.616", "1.84 | 12.25 | – | 1.398", "2.14 | 14.23 | – | 2.580"]}, "host_crystal": {"primitive_cell_Å": ["0.0000 0.0000 -2.9061", "3.8027 -6.5865 0.0000", "-7.6055 0.0000 0.0000"], "supercell_matrix": [[0, 2, 1], [0, 1, -1], [-4, -1, 0]], "nearest_image_Å": 13.2, "means_over_directions_in_r²SCAN": {"optical_permittivity": 4.02, "static_permittivity": 7.75, "mean_longitudinal_optical_phonon_meV": 130}, "masses_of_one_band_and_valley_in_HSE06": {"electron": {"density_of_states": 0.71, "harmonic_mean": 0.47}, "hole": {"density_of_states": 1.0, "harmonic_mean": 0.96}}}, "notes_on_the_results": {"notes_with_values_in_HSE06_unless_they_name_another_method": ["This Ge_N(0) lies 0.31 eV above the lowest that was found at that charge, which lies on site 1 of N's 2 kinds (3 Si at a mean 1.73 Å in the crystal). The level between the two charges' lowest states, which needs a change of site, is at 2.75 eV from the valence band's edge.", "Ge_N(0) is never the lowest charge (a negative U), by at least 0.35 eV: +1 and -1 are equal at 3.10 eV from the valence band's edge, though their lowest states and its own aren't all on one kind of site.", "In Ge_N(-1), Ge has left its site.", "In HSE06, DD-r²SCAN and r²SCAN the level stops moving along the line before it reaches the valence band. An excited state, which an extended curve may follow, or other motions could still take it there, so this doesn't show that holes are captured slowly.", "In HSE06 the carrier changes its orbital on the defect between the minima. The curves keep to one orbital, so barriers beyond that change are less sure.", "In HSE06, DD-r²SCAN, HISS and r²SCAN an atom moves by over 0.6 Å, so one straight vibration describes the change only roughly."]}, "run_times": ["HSE06 relaxation and search for lower electronic states in our DFT code, 3 runs (168 atoms): 16 to 24 s each on one H200.", "HSE06 relaxation and search for lower electronic states in our DFT code (168 atoms): 17 s on one H100.", "HSE06 in our DFT code: both charges' relaxations, the points of both curves, and the searches for lower electronic states (168 atoms): 127 s on one H200.", "HSE06 relaxation of the perfect supercell, and band edges in the primitive cell, in our DFT code (168 atoms): 27 s on one H200.", "HSE06 electron–phonon couplings with the band edges in our DFT code (168 atoms): 88 s on one H200.", "DD-r²SCAN in our DFT code: both charges' relaxations, the points of both curves, and the searches for lower electronic states (168 atoms): 151 s on one H200.", "DD-r²SCAN relaxation of the perfect supercell, and band edges in the primitive cell, in our DFT code (168 atoms): 17 s on one H200.", "HISS in our DFT code: both charges' relaxations, the points of both curves, and the searches for lower electronic states (168 atoms): 184 s on one H200.", "HISS relaxation of the perfect supercell, and band edges in the primitive cell, in our DFT code (168 atoms): 37 s on one H200.", "r²SCAN in our DFT code: both charges' relaxations, the points of both curves, and the searches for lower electronic states (168 atoms): 478 s on 32 vCPUs (AMD EPYC).", "r²SCAN relaxation of the perfect supercell, and band edges in the primitive cell, in our DFT code (168 atoms): 12 s on 32 vCPUs (AMD EPYC)."]}